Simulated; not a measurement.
{"formula": "TiBi", "space_group": "P4/nmm", "property": "plasma frequency and Fermi velocity", "method": {"name": "r²SCAN+rVV10", "program": "The DFT code and BoltzTraP2 26.3.1", "known_error": "In our tests on 28 metals, its plasma frequencies missed the measured ones by 13% in the median and were mostly too high, most of all in the magnets Fe and FeSn, at 1.7 and 2.6 times the measured."}, "notes": ["BoltzTraP2 interpolated the bands from 196 irreducible k-points. The sums over the Fermi surface are at 300 K, without spin–orbit coupling. The plasma frequency is Drude's, unscreened. All electrons are taken to have one mean free path λ, which isn't calculated. Correlations that make electrons heavier are left out."], "caution": "The crystal's structure or ground state is in some doubt; see the notes after the results.", "structure": {"origin_choice": 2, "cell": {"a": 3.527, "c": 7.797}, "sites": [["Ti", "2c", 0.25, 0.25, 0.0919], ["Bi", "2c", 0.25, 0.25, 0.7103]], "relaxed_in": "r²SCAN+rVV10", "starting_structure": "a calculated one from the Open Quantum Materials Database"}, "values": {"plasma_frequency_eV": 4.31, "rms_fermi_velocity_1e5_m_per_s": 5.07, "resistivity_times_mean_free_path_1e-16_ohm_m2": 13.9, "lowest_plasma_frequency_eV": 1.82, "highest_plasma_frequency_eV": 5.11, "resistivity_times_mean_free_path_along_best_axis_1e-16_ohm_m2": 9.88, "resistivity_times_mean_free_path_along_worst_axis_1e-16_ohm_m2": 72.6}, "ground_state": {"method": "r²SCAN+rVV10", "program": "dft", "energy_above_hull_meV_per_atom": 37, "magnetic_order": "none"}, "notes_on_the_results": {"notes": ["The plasma frequency is 5.11 eV in the ab plane and 1.82 along c, with a root mean square of 4.31. On their own k-mesh, these sums have 0.67 states per eV and atom at the Fermi level.", "The resistivity times λ is 9.88 × 10⁻¹⁶ Ω m² in the ab plane and 72.6 along c, with a harmonic mean of 13.9.", "The remaining notes are on the crystal's structure and ground state.", "Another structure of this formula, one built by analogy with a form of TiSb, in space group P6_3/mmc, lies 8 meV per atom below the crystal."]}, "run_times": {"this_property": ["r²SCAN+rVV10 single point with band energies, 3 runs (4 atoms, 486 k-points): from 8 s (bands at 84 k-points) to 14 s (bands at 320 k-points) on 4 vCPUs (Intel Xeon), summing to 33 s.", "BoltzTraP2, band interpolation and Boltzmann transport, 2 runs (4 atoms, 5 bands): 9 s (84 irreducible k-points) and 9 s (196 irreducible k-points) on 4 vCPUs (Intel Xeon).", "Together these used 3.4 vCPU-minutes."]}}